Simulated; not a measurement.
{"formula": "Ga7AlO12", "space_group": "P-1", "property": "electric field gradients and quadrupole couplings", "method": {"name": "r²SCAN", "program": "dft", "known_error": "In our tests on 74 crystals, 83 quadrupole couplings of various elements lay typically 10% from the measured ones, and within 25% four times in five, though small ones can be far off."}, "notes": ["The gradients are for atoms at rest. Vzz is the tensor's principal value of largest size. A coupling is the size of eQVzz/h, for the isotope's tabulated quadrupole moment Q (Stone, IAEA, INDC(NDS)-0833, 2021). A site's number counts its element's sites in the structure's order.", "The remaining notes are on the crystal's structure and ground state.", "The gap in r²SCAN is typically 20 to 30% too narrow, by our tests."], "caution": "Some of these results are doubtful; see the notes after them.", "values": {"sites": {"Ga1": {"Vzz_1e21_V_per_m2": 2.48, "asymmetry": 0.11, "isotope": "69Ga", "quadrupole_coupling_size_MHz": 10.3, "highest_NQR_line_MHz": 5.14}, "Ga2": {"Vzz_1e21_V_per_m2": -3.74, "asymmetry": 0.99, "isotope": "69Ga", "quadrupole_coupling_size_MHz": 15.4, "highest_NQR_line_MHz": 8.89}, "Ga3": {"Vzz_1e21_V_per_m2": 3.44, "asymmetry": 0.99, "isotope": "69Ga", "quadrupole_coupling_size_MHz": 14.2, "highest_NQR_line_MHz": 8.19}, "Ga4": {"Vzz_1e21_V_per_m2": 3.32, "asymmetry": 0.11, "isotope": "69Ga", "quadrupole_coupling_size_MHz": 13.7, "highest_NQR_line_MHz": 6.88}, "Ga5": {"Vzz_1e21_V_per_m2": 2.99, "asymmetry": 0.1, "isotope": "69Ga", "quadrupole_coupling_size_MHz": 12.4, "highest_NQR_line_MHz": 6.19}, "Ga6": {"Vzz_1e21_V_per_m2": -3.91, "asymmetry": 0.71, "isotope": "69Ga", "quadrupole_coupling_size_MHz": 16.2, "highest_NQR_line_MHz": 8.75}, "Ga7": {"Vzz_1e21_V_per_m2": 3.38, "asymmetry": 0.87, "isotope": "69Ga", "quadrupole_coupling_size_MHz": 14.0, "highest_NQR_line_MHz": 7.83}, "Al": {"Vzz_1e21_V_per_m2": 0.8, "asymmetry": 0.2, "Vzz_axis": "at 83° to its shortest bond (to O)", "isotope": "27Al", "quadrupole_coupling_size_MHz": 2.83, "highest_NQR_line_MHz": 0.843}, "O1": {"Vzz_1e21_V_per_m2": 3.95, "asymmetry": 0.09, "isotope": "17O", "quadrupole_coupling_size_MHz": 2.44, "highest_NQR_line_MHz": 0.732}, "O2": {"Vzz_1e21_V_per_m2": -8.55, "asymmetry": 0.41, "isotope": "17O", "quadrupole_coupling_size_MHz": 5.29, "highest_NQR_line_MHz": 1.54}, "O3": {"Vzz_1e21_V_per_m2": -11.0, "asymmetry": 0.11, "isotope": "17O", "quadrupole_coupling_size_MHz": 6.81, "highest_NQR_line_MHz": 2.04}, "O4": {"Vzz_1e21_V_per_m2": -10.9, "asymmetry": 0.08, "isotope": "17O", "quadrupole_coupling_size_MHz": 6.74, "highest_NQR_line_MHz": 2.02}, "O5": {"Vzz_1e21_V_per_m2": -8.34, "asymmetry": 0.41, "isotope": "17O", "quadrupole_coupling_size_MHz": 5.16, "highest_NQR_line_MHz": 1.5}, "O6": {"Vzz_1e21_V_per_m2": 4.14, "asymmetry": 0.15, "isotope": "17O", "quadrupole_coupling_size_MHz": 2.56, "highest_NQR_line_MHz": 0.765}, "O7": {"Vzz_1e21_V_per_m2": 4.43, "asymmetry": 0.29, "isotope": "17O", "quadrupole_coupling_size_MHz": 2.74, "highest_NQR_line_MHz": 0.81}, "O8": {"Vzz_1e21_V_per_m2": -7.72, "asymmetry": 0.6, "isotope": "17O", "quadrupole_coupling_size_MHz": 4.78, "highest_NQR_line_MHz": 1.35}, "O9": {"Vzz_1e21_V_per_m2": -10.9, "asymmetry": 0.08, "isotope": "17O", "quadrupole_coupling_size_MHz": 6.75, "highest_NQR_line_MHz": 2.02}, "O10": {"Vzz_1e21_V_per_m2": -10.1, "asymmetry": 0.09, "isotope": "17O", "quadrupole_coupling_size_MHz": 6.26, "highest_NQR_line_MHz": 1.88}, "O11": {"Vzz_1e21_V_per_m2": -7.8, "asymmetry": 0.57, "isotope": "17O", "quadrupole_coupling_size_MHz": 4.83, "highest_NQR_line_MHz": 1.37}, "O12": {"Vzz_1e21_V_per_m2": 4.13, "asymmetry": 0.18, "isotope": "17O", "quadrupole_coupling_size_MHz": 2.56, "highest_NQR_line_MHz": 0.762}}}, "structure": {"cell": {"a": 7.48, "b": 7.593, "c": 8.363, "alpha": 72.73, "beta": 75.3, "gamma": 67.4}, "sites": [["Ga", "2i", 0.0273, 0.291, 0.2881], ["Ga", "2i", 0.0935, 0.0899, 0.7048], ["Ga", "2i", 0.1635, 0.6586, 0.0444], ["Ga", "2i", 0.2259, 0.4576, 0.4614], ["Ga", "2i", 0.2768, 0.0415, 0.0368], ["Ga", "2i", 0.3427, 0.8434, 0.4545], ["Ga", "2i", 0.4102, 0.4113, 0.7969], ["Al", "2i", 0.4709, 0.21, 0.2102], ["O", "2i", 0.0376, 0.3103, 0.5267], ["O", "2i", 0.0516, 0.276, 0.0557], ["O", "2i", 0.1235, 0.8831, 0.618], ["O", "2i", 0.1249, 0.8677, 0.1315], ["O", "2i", 0.197, 0.4721, 0.6954], ["O", "2i", 0.2207, 0.4358, 0.2195], ["O", "2i", 0.2924, 0.0622, 0.2753], ["O", "2i", 0.3099, 0.0189, 0.8047], ["O", "2i", 0.3752, 0.6338, 0.3697], ["O", "2i", 0.3802, 0.6229, 0.878], ["O", "2i", 0.4496, 0.2231, 0.4359], ["O", "2i", 0.4619, 0.1936, 0.9779]], "relaxed_in": "r²SCAN", "starting_structure": "an ordered model of a disordered alloy, made by putting other elements into a structure from the Materials Project or the Crystallography Open Database and relaxing it with the learned potential PET-OMat"}, "ground_state": {"method": "r²SCAN", "program": "dft", "energy_above_hull_meV_per_atom": 2, "magnetic_order": "none"}, "notes_on_the_results": {"notes": ["By Löwdin's projections, Al's p orbital along the axis of Vzz holds 0.40 electrons, and the two across it 0.41 each on average. These counts move charge from anions to cations, so they compare only between sites with like neighbours, and to about 0.03 electron. In our tests an imbalance of under 0.2 electron followed the gradient poorly.", "Where the asymmetry is near 1, Vzz's sign and axis say little."]}, "run_times": {"this_property": ["r²SCAN single point with electric field gradients (40 atoms, 100 k-points): 23 s on 16 vCPUs (AMD EPYC).", "r²SCAN single point (40 atoms, 100 k-points): 34 s on 16 vCPUs (AMD EPYC).", "Together these used 15 vCPU-minutes."]}}